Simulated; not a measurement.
{"material": "Fm-3m NbN(100) on Pm-3m VRh₃(110)", "family": "joints between two conductors", "design": {"substrate": "VRh3", "film": "NbN", "fit": 1}, "method": "One abrupt interface between two stoichiometric slabs in vacuum, at 0 K, with the film strained to the substrate. Indices are on the axes of each space group's standard setting. Each crystal was relaxed beforehand in r²SCAN+rVV10 in VASP. The learned potential PET-MAD ranked its faces and endings, and with D3 chose the arrangement, and but for magnetic metals and some other magnets set the film's thinning and inner displacements and each slab's far face, which DFT holds as they are. r²SCAN+rVV10 in our DFT code (PAW, 480 eV, dipole correction) relaxed up to 6 Å on each side of the interface, and the same atoms of each slab alone, for up to three pairs of endings. The values are those of the pair with the highest work of separation less the cost of its two cuts, which is the potential's less what the bare slabs gain in DFT.", "check_against_measurements": {"summary": "The works were compared with published values for 30 pairs. The 6 pairs of solid elements, whose values rest on estimated surface energies, were 0.27 J/m² off (root mean square), but the 24 of a metal on a carbide, nitride or boride, mostly measured as liquid drops and then raised by 28% (the median by which the solid metals' calculated surface energies exceed their liquids' measured surface tensions), were 1.3 J/m² too high on average, and their differences hardly beat predicting none (1.15 against 1.26 J/m²). The work functions of 41 faces, nearly all of elements, were 0.31 eV off, and 0.11 eV too low on average. Works between other compounds, and the distance, are unchecked. About a fifth of the library was added after this comparison: most of its magnets, ordered alloys and semimetals, every crystal of over 24 atoms, and those with Pr, Nd or a noble gas.", "properties": {"work of separation": {"bar": "missed, with an error in a change of 1.18 J/m², against a bar of 0.45 and 1.44 for predicting no change", "least_change_taken_as_resolved": "1.45 J/m²"}, "contact potential": {"bar": "missed, with an error in a change of 0.41 eV, against a bar of 0.30 and 0.82 for predicting no change", "least_change_taken_as_resolved": "0.45 eV"}}}, "warnings": ["Nothing tests how far the two crystals would react in time, or whether this interface could be grown. Other faces, endings or oxygen contents can give very different values."], "substrate": {"formula": "VRh3", "space_group": "Pm-3m", "lattice_lengths_A": [3.769, 3.769, 3.769], "face": "(110)", "cells_in_the_ending": 1, "outer_planes_before_relaxing": "Rh₂, VRh at 1.3 Å, Rh₂ at 2.7 Å", "on_the_relaxed_bare_face": "each element's outermost atom lies at a depth of 0.0 Å for Rh and 1.2 Å for V", "bare_work_function_eV": 4.32}, "film": {"formula": "NbN", "space_group": "Fm-3m", "lattice_lengths_A": [4.404, 4.404, 4.404], "face": "(100)", "cells_in_the_ending": 1, "outer_planes_before_relaxing": "NbN, NbN at 2.2 Å", "on_the_relaxed_bare_face": "each element's outermost atom lies at a depth of 0.0 Å for N and 0.3 Å for Nb", "note": "The lattice lengths are the unstrained crystal's, and the bare levels the strained film's.", "bare_work_function_eV": 2.98}, "fit": "6 cells of NbN(100) on 3 of VRh₃(110), with [011] along [1-11], in 60.3 Å² and 132 atoms; the film is strained by +4.8% and −1.2% in the plane and −0.4% along its normal", "values": {"work_of_separation_J_per_m2": 3.12, "shortest_distance_across_A": 2.17, "contact_potential_eV": -1.34}, "standard_errors": {"work_of_separation_J_per_m2": 0.02, "shortest_distance_across_A": 0.15}, "definitions": {"work_of_separation_J_per_m2": "The energy to part the interface into two relaxed slabs, with the film still strained.", "shortest_distance_across_A": "The shortest distance between an atom of the substrate and one of the film.", "contact_potential_eV": "The film's work function less the substrate's, on the bare faces that join.", "standard_errors": "Rough allowances for tied endings, a field in a slab, charge in r²SCAN's bands or a semimetal's gap on the k-mesh. They aren't statistical, and leave out the method's own error."}, "search": ["the learned potential PET-MAD, with D3's dispersion, relaxed 30 placings of 3 pairs of endings, and has a work of separation of 3.10 J/m² for this one", "VRh₃ ends, before relaxing and in one cell of its face, in Rh₂, VRh at 1.3 Å, Rh₂ at 2.7 Å", "NbN ends, before relaxing and in one cell of its face, in NbN, NbN at 2.2 Å"], "other_endings": ["in the same DFT with VRh₃ ending in VRh, Rh₂ at 1.3 Å, VRh at 2.7 Å, which ranks 0.03 J/m² behind: contact potential −1.34 eV and work of separation 3.07 J/m², with a bare work function of 4.32 eV for VRh₃ and N–V nearest across (its joined cell's furthest atom, of Rh, moved 1.34 Å; less sure, for a rearranged joined cell)", "in the same DFT with VRh₃ ending in Rh, VRh at 1.3 Å, Rh₂ at 2.7 Å (the cut goes through a plane of Rh₂, and leaves it partly filled, with Rh), which ranks 0.23 J/m² behind: contact potential −1.21 eV and work of separation 3.06 J/m², with a bare work function of 4.19 eV for VRh₃ and N–Rh nearest across (its joined cell's furthest atom, of Rh, moved 1.20 Å; less sure, for a rearranged bare slab)", "another pair of endings ties with the first, in this ranking or in the potential's alone, so its values could have come first"], "bonding": "shortest distance across 2.17 Å (N–Rh, the film's atom first); contacts within 1.17 times their covalent radii and 0.7 Å of both atoms' shortest: N–Rh 6.6 per nm² at 2.17–2.20 Å, Nb–Rh 16.6 per nm² at 2.35–2.99 Å, Nb–V 1.7 per nm² at 3.03 Å", "structure": {"cell_A": [[3.769, 5.331, 0.0], [-7.539, 5.331, 0.0], [0.0, 0.0, 38.4]], "symbols": "V Rh Rh Rh V Rh Rh Rh V Rh Rh Rh V Rh Rh Rh V Rh Rh Rh V Rh Rh Rh V Rh Rh Rh V Rh Rh Rh V Rh Rh Rh V Rh Rh Rh V Rh Rh Rh V Rh Rh Rh V Rh Rh Rh V Rh Rh Rh V Rh Rh Rh Nb N Nb N Nb N Nb N Nb N Nb N Nb N Nb N Nb N Nb N Nb N Nb N Nb N Nb N Nb N Nb N Nb N Nb N Nb N Nb N Nb N Nb N Nb N Nb N Nb N Nb N Nb N Nb N Nb N Nb N Nb N Nb N Nb N Nb N Nb N Nb N", "substrate_atoms": 60, "positions_from_the_learned_potential_A": [[-3.77, 8.0, 6.85], [-3.77, 5.33, 6.71], [-1.89, 9.31, 7.87], [-1.88, 6.68, 7.87], [-3.77, 5.33, 9.26], [-3.77, 7.99, 9.27], [-1.89, 6.66, 10.59], [-5.65, 4.0, 10.59], [-3.77, 8.0, 11.92], [-3.77, 5.33, 11.92], [-1.88, 9.33, 13.25], [-1.88, 6.66, 13.25], [-3.77, 5.33, 14.58], [-3.77, 8.0, 14.59], [-1.87, 6.67, 15.94], [-1.9, 9.31, 15.94], [-3.73, 8.06, 17.23], [-3.77, 5.33, 17.1], [-5.43, 3.98, 18.62], [-2.11, 6.67, 18.62], [-0.0, 2.67, 6.85], [-3.77, 10.66, 6.71], [1.88, 3.98, 7.87], [-5.65, 6.68, 7.87], [-0.0, 0.0, 9.26], [-0.0, 2.66, 9.27], [-5.65, 6.66, 10.59], [1.88, 4.0, 10.59], [-0.0, 2.67, 11.92], [0.0, 0.0, 11.92], [1.88, 4.0, 13.25], [-5.65, 6.66, 13.25], [3.76, 5.33, 14.63], [0.0, 2.66, 14.56], [-5.67, 6.62, 15.81], [1.87, 3.99, 15.96], [-0.0, 2.67, 17.24], [-3.76, 10.65, 17.25], [1.94, 3.9, 18.61], [-5.66, 6.72, 18.37], [-0.0, 8.0, 6.85], [-0.0, 5.33, 6.71], [-1.89, 3.98, 7.87], [-1.88, 1.35, 7.87], [-0.0, 5.33, 9.26], [-0.0, 7.99, 9.27], [1.88, 6.66, 10.59], [-1.89, 4.0, 10.59], [0.0, 8.0, 11.92], [-0.0, 5.33, 11.92], [-1.88, 4.0, 13.25], [1.88, 6.66, 13.25], [0.01, 5.34, 14.64], [0.0, 7.99, 14.59], [-1.87, 1.34, 15.96], [-1.86, 4.04, 15.81], [-0.03, 7.94, 17.23], [-0.0, 5.34, 17.25], [-1.87, 3.95, 18.38], [-1.93, 1.42, 18.61], [-5.36, 8.38, 31.43], [-0.02, 2.6, 31.69], [-0.01, 2.62, 29.51], [-5.35, 8.39, 29.35], [-5.36, 8.38, 27.19], [-0.02, 2.6, 27.19], [0.02, 2.58, 24.94], [2.26, 3.24, 25.05], [-5.45, 8.28, 22.92], [0.0, 2.74, 22.63], [0.0, 2.68, 20.29], [2.17, 3.12, 20.68], [-2.85, 6.6, 31.43], [-5.05, 6.16, 31.69], [-5.04, 6.17, 29.51], [-2.84, 6.61, 29.35], [-2.85, 6.6, 27.19], [-5.05, 6.15, 27.19], [-5.17, 6.33, 24.98], [-2.98, 6.63, 25.05], [-2.7, 6.68, 22.9], [-4.97, 6.13, 22.78], [-5.09, 6.08, 20.59], [-2.9, 6.65, 20.69], [-0.34, 4.82, 31.43], [-2.53, 4.38, 31.69], [-2.52, 4.39, 29.51], [-0.32, 4.84, 29.35], [-0.34, 4.82, 27.19], [-2.54, 4.38, 27.19], [-2.36, 4.58, 25.0], [-0.16, 4.87, 25.1], [-0.42, 4.95, 22.91], [-2.58, 4.36, 22.8], [-2.46, 4.57, 20.62], [-0.27, 4.93, 20.81], [-7.25, 5.71, 31.43], [1.86, 5.27, 31.69], [1.88, 5.28, 29.51], [-7.23, 5.73, 29.35], [-7.25, 5.71, 27.19], [1.86, 5.27, 27.19], [1.98, 5.52, 25.03], [-7.21, 5.63, 25.09], [0.31, 0.52, 22.92], [1.85, 5.24, 22.88], [1.91, 5.32, 20.75], [-7.26, 5.71, 20.81], [-4.73, 3.93, 31.43], [-3.16, 8.82, 31.69], [-3.15, 8.83, 29.51], [-4.72, 3.95, 29.35], [-4.74, 3.93, 27.19], [-3.17, 8.82, 27.19], [-2.99, 8.79, 24.94], [-4.6, 4.1, 25.05], [-4.83, 3.86, 22.9], [-3.24, 8.86, 22.7], [-3.3, 8.79, 20.5], [-4.66, 3.99, 20.69], [-2.22, 2.16, 31.43], [-0.65, 7.04, 31.69], [-0.64, 7.06, 29.51], [-2.21, 2.17, 29.35], [-2.22, 2.16, 27.19], [-0.65, 7.04, 27.19], [-0.74, 7.1, 24.94], [-2.28, 2.35, 25.06], [-2.04, 2.16, 22.92], [-0.5, 7.13, 22.66], [-0.45, 7.18, 20.47], [-2.15, 2.2, 20.68]], "relaxed_positions_A": [[-3.77, 8.0, 6.85], [-3.77, 5.33, 6.71], [-1.89, 9.31, 7.87], [-1.88, 6.68, 7.87], [-3.77, 5.33, 9.26], [-3.77, 7.99, 9.27], [-1.89, 6.66, 10.59], [-5.65, 4.0, 10.59], [-3.77, 8.0, 11.92], [-3.77, 5.33, 11.92], [-1.88, 9.33, 13.25], [-1.88, 6.66, 13.25], [-3.77, 5.33, 14.6], [-3.77, 8.0, 14.59], [-1.86, 6.67, 15.95], [-1.9, 9.32, 15.94], [-3.73, 8.02, 17.23], [-3.77, 5.32, 17.09], [-5.45, 3.99, 18.63], [-2.15, 6.66, 18.67], [-0.0, 2.67, 6.85], [-3.77, 10.66, 6.71], [1.88, 3.98, 7.87], [-5.65, 6.68, 7.87], [0.0, 0.0, 9.26], [-0.0, 2.66, 9.27], [-5.65, 6.66, 10.59], [1.88, 4.0, 10.59], [0.0, 2.67, 11.92], [0.0, 0.0, 11.92], [1.88, 4.0, 13.25], [-5.65, 6.66, 13.25], [3.76, 5.33, 14.65], [-0.0, 2.67, 14.57], [-5.66, 6.64, 15.82], [1.88, 4.0, 15.96], [0.0, 2.66, 17.25], [-3.77, 10.67, 17.23], [1.96, 3.91, 18.61], [-5.68, 6.69, 18.4], [-0.0, 8.0, 6.85], [-0.0, 5.33, 6.71], [-1.89, 3.98, 7.87], [-1.88, 1.35, 7.87], [0.0, 5.33, 9.26], [-0.0, 7.99, 9.27], [1.88, 6.66, 10.59], [-1.89, 4.0, 10.59], [0.0, 8.0, 11.92], [0.0, 5.33, 11.92], [-1.88, 4.0, 13.25], [1.88, 6.66, 13.25], [0.01, 5.34, 14.65], [-0.0, 7.99, 14.59], [-1.89, 1.34, 15.97], [-1.88, 4.02, 15.82], [-0.02, 7.97, 17.25], [-0.0, 5.32, 17.23], [-1.86, 3.97, 18.41], [-1.95, 1.41, 18.64], [-5.4, 8.41, 31.42], [-0.05, 2.64, 31.69], [-0.04, 2.65, 29.5], [-5.38, 8.43, 29.34], [-5.4, 8.41, 27.19], [-0.06, 2.64, 27.19], [0.16, 2.68, 25.02], [2.31, 3.33, 25.06], [-5.44, 8.33, 22.97], [-0.01, 2.73, 22.7], [-0.03, 2.72, 20.28], [2.11, 3.11, 20.66], [-2.88, 6.64, 31.42], [-5.08, 6.19, 31.69], [-5.07, 6.21, 29.5], [-2.87, 6.65, 29.34], [-2.89, 6.64, 27.19], [-5.08, 6.19, 27.19], [-5.16, 6.45, 25.04], [-2.92, 6.68, 25.06], [-2.73, 6.55, 22.9], [-5.07, 6.19, 22.83], [-5.11, 6.09, 20.61], [-2.92, 6.65, 20.73], [-0.37, 4.86, 31.42], [-2.57, 4.42, 31.69], [-2.56, 4.43, 29.5], [-0.36, 4.87, 29.34], [-0.37, 4.86, 27.19], [-2.57, 4.42, 27.19], [-2.41, 4.57, 24.94], [-0.27, 4.95, 25.07], [-0.54, 4.95, 22.89], [-2.64, 4.3, 22.78], [-2.57, 4.51, 20.62], [-0.31, 4.9, 20.83], [-7.28, 5.75, 31.42], [1.83, 5.3, 31.69], [1.84, 5.32, 29.5], [-7.27, 5.76, 29.34], [-7.28, 5.75, 27.19], [1.83, 5.3, 27.19], [1.87, 5.54, 24.98], [-7.25, 5.7, 25.08], [0.16, 0.52, 22.92], [1.77, 5.21, 22.85], [1.85, 5.29, 20.74], [-7.29, 5.65, 20.88], [-4.77, 3.97, 31.42], [-3.2, 8.86, 31.69], [-3.18, 8.87, 29.5], [-4.76, 3.99, 29.34], [-4.77, 3.97, 27.19], [-3.2, 8.86, 27.19], [-2.95, 8.87, 24.99], [-4.61, 4.21, 25.08], [-4.88, 3.92, 22.97], [-3.22, 8.82, 22.76], [-3.33, 8.78, 20.49], [-4.76, 3.97, 20.7], [-2.26, 2.19, 31.42], [-0.68, 7.08, 31.69], [-0.67, 7.1, 29.5], [-2.24, 2.21, 29.34], [-2.26, 2.19, 27.19], [-0.69, 7.08, 27.19], [-0.66, 7.27, 24.99], [-2.16, 2.39, 25.09], [-2.11, 2.08, 22.94], [-0.58, 7.16, 22.68], [-0.46, 7.28, 20.49], [-2.14, 2.16, 20.67]], "largest_force_eV_per_A": 0.066}, "run_times": ["structure search with the learned potential PET-MAD and D3 (132 atoms): 243 s on 16 vCPUs (Intel Xeon).", "r²SCAN+rVV10 relaxation of a slab in our DFT code, 10 runs (60 to 132 atoms): 35 to 1,827 s each on 16 vCPUs (AMD EPYC, Intel Xeon).", "r²SCAN+rVV10 single point of a slab in our DFT code, 6 runs (60 to 132 atoms): 53 to 480 s each on 16 vCPUs (AMD EPYC, Intel Xeon).", "r²SCAN+rVV10 single point of a slab in our DFT code (132 atoms): 163 s on 60 vCPUs (Intel Xeon)."]}